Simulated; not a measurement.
{"step": "CH3* → CH2* + H*", "face": "NiSi(111)", "about": "Part of a network of reactions for the thermal atomic layer deposition of NiSi on itself. The slab was cut from the crystal at rev-vdW-DF2's lattice (a = 5.156, b = 3.364, c = 5.600 Å), and is 8.2 Å thick, with its lowest 57% of atoms held and Ni and Si outermost. In rev-vdW-DF2 it had the lowest surface energy, by only 1 to 3%, of 39 endings of 9 low-index faces that aren't polar, each in its smallest cell, at chemical potentials midway between those of the film's equilibria with its two neighbouring solids. In rev-vdW-DF2's tests of this slab with Cl, CO and an adatom, a finer k-mesh than the energies' moved an energy of adsorption by up to 0.01 eV (0.8%), a wider cell (where the site was the same) by 0.009 eV (0.7%), and more held layers by 0.03 eV (2.3%), where the percentages are of those energies' mean size.", "method": "Plane-wave PAW DFT in our DFT code. rev-vdW-DF2 made the structures and vibrations, from starts that learned potentials proposed, and r²SCAN+rVV10, optB88-vdW and RPBE are single points on those structures. optB88-vdW is close kin to rev-vdW-DF2, so their agreement shows little, and RPBE has no dispersion, so it binds large fragments too weakly. A star marks what is adsorbed. Each fragment is alone in its cell on a clean face, where a film that grows is crowded and rough. Energies are electronic, with no zero-point energy unless they say so. The slab is Ni42Si48, with its lowest 51 atoms held, in a cell of 1.16 nm² by 25 Å, with a dipole correction. Its k-mesh is 2×2 shifted for structures and 3×3 shifted for energies, which are extrapolated from a Gaussian smearing of 0.2 eV. Each energy had a search for lower electronic states. rev-vdW-DF2's also tested for a magnet, and the other methods have spin only where it found one. Wavenumbers are with the slab held still, so by the reduced mass the stretch of a bond to one of its atoms is too low, by up to about half where that atom is much the lighter. Reactants and products are each at their lowest found, and apart, from runs that aren't among those timed here. Atoms count as bonded within 1.22 times the sum of their covalent radii plus 0.1 Å, and hollows of different stacking aren't told apart.", "search": "The learned potential PET-MAD began 18 scans and 40 guesses with the bonds half made, and refined the lowest, which it also tried at 24 other places. Another learned potential climbed from 32 copies of the lowest tops. DFT tried 4 of the lowest paths, and a lower one may exist. Moves between sites and conformers are taken to be faster than the step. One calculator jumped between all these structures, which is the likely cause of any warning on its trajectory's energy.", "known_errors": ["Against 15 barriers of small molecules on Ru, Rh, Ir and NiAl, derived from measurements (three are those of functionals that match molecular beams, one of them RPBE), the mean absolute error was 0.41 eV (46% of the mean size) in rev-vdW-DF2, 0.50 (55%) in r²SCAN+rVV10, 0.35 (39%) in optB88-vdW and 0.16 (18%) in RPBE. On average rev-vdW-DF2 put the 7 from the gas 0.56 eV (77%) too low, the 5 splittings on the surface 0.29 eV (31%) too low and the 3 recombinations 0.28 eV (22%) too high. In rev-vdW-DF2, 29 differences between them of over 0.2 eV (0.87 on average) were 58% off, and 86% had the right sign. So rev-vdW-DF2 missed our pass mark (0.2 eV and 25%, with differences under 50% off and 85% right in sign). RPBE met it. Trends between faces are barely tested. No measured case had a halogen, a precursor or a large ligand, or was on Mo or a silicide.", "A random 162 steps were searched again on PET-MAD alone, about three times as hard and from another seed. In rev-vdW-DF2 its top was over 0.1 eV lower (about 14% of a typical barrier) in 24, and that much higher in 11. Only 10 of the lower ones were converged saddles that lead to the products, and those were at most 0.5 eV lower.", "As a test of the program alone, VASP made r²SCAN+rVV10 single points on the same structures for 1099 steps of smaller fragments without spin. Its barriers differed from our DFT code's by a mean 0.004 eV (0.6% of their mean size), and by at most 0.03."], "outcome": "The top is a saddle that was converged on DFT's forces, with a negative curvature along its mode. DFT relaxations from its two sides gave the structures before and after it. Those could stop at 0.05 eV/Å, so either may be a shelf and no true minimum.", "top_above_the_reactants_eV": {"rev-vdW-DF2": 1.48, "r²SCAN+rVV10": 1.51, "optB88-vdW": 1.56, "RPBE": 1.59, "range": "0.11 eV, 7% of their mean size (0.08 eV without RPBE)"}, "reaction_energy_eV": {"rev-vdW-DF2": 0.17, "r²SCAN+rVV10": 0.06, "optB88-vdW": 0.18, "RPBE": 0.32, "range": "0.26 eV, 142% of their mean size (0.12 eV without RPBE)", "signs": "agree"}, "rates": {"about": "By transition-state theory, at kT/h over the highest in free energy of the top and the two sides, with no tunnelling, diffusion or count of equivalent paths. Where two fragments meet, a constant is per site, and is to be multiplied by both coverages. The adsorbate's atoms vibrate harmonically on a rigid slab, with imaginary modes and those under 50 cm⁻¹ raised to that, which understates the entropy of what is loosely bound.", "°C": [200, 300, 400], "forward": {"rev-vdW-DF2_zero_point_change_to_the_top_eV": -0.14, "rev-vdW-DF2_prefactor_over_the_top_at_300_°C_per_s": "1.2e+12", "log10_rate_constant_per_s": {"rev-vdW-DF2": [-2.2, 0.3, 2.1], "r²SCAN+rVV10": [-2.5, 0.0, 1.9], "optB88-vdW": [-3.1, -0.4, 1.5], "RPBE": [-3.4, -0.6, 1.3], "range": [1.2, 0.9, 0.8], "range_without_RPBE": [0.9, 0.7, 0.6]}}, "backward": {"rev-vdW-DF2_zero_point_change_to_the_top_eV": -0.06, "rev-vdW-DF2_prefactor_over_the_top_at_300_°C_per_s": "1.4e+13", "log10_rate_constant_per_s": {"rev-vdW-DF2": [-0.2, 2.2, 3.8], "r²SCAN+rVV10": [-1.7, 0.9, 2.8], "optB88-vdW": [-1.0, 1.5, 3.3], "RPBE": [0.2, 2.5, 4.2], "range": [1.9, 1.6, 1.4], "range_without_RPBE": [1.5, 1.3, 1.0]}}}, "in_rev-vdW-DF2": {"apart": {"CH3*": "C to 1 Si", "CH2*": "C to 2 Si", "H*": "H to 1 Si"}, "along_the_path": {"before": {"eV_against_the_top_on_the_structures_mesh": -1.45, "parting_C1–H3_Å": 1.1, "bonded": "C to 1 Si"}, "top": {"eV_against_the_top_on_the_structures_mesh": 0.0, "parting_C1–H3_Å": 1.87, "bonded": "C to 1 Ni and 1 Si; H to 1 Ni and 1 Si"}, "after": {"eV_against_the_top_on_the_structures_mesh": -0.13, "parting_C1–H3_Å": 2.67, "bonded": "C to 1 Ni and 1 Si; H to 2 Ni and 1 Si"}}, "at_the_top": {"bonds_to_the_slab_Å": {"C1–Si(s)": [1.82], "C1–Ni(s)": [2.2], "H3–Ni(s)": [1.56], "H3–Si(s)": [1.85]}, "own_bonds_Å": {"C1–H2": 1.09, "C1–H4": 1.1}, "bader_charge_e": -1.0, "bader_charges_e": {"C1": -0.91, "H2": 0.06, "H3": -0.19, "H4": 0.04}, "work_function_eV": {"clean": 4.92, "with_it": 4.69}, "d_band_centre_of_the_bonded_atoms_when_clean_eV": -2.02, "largest_move_of_a_slab_atom_Å": 0.21, "wavenumbers_cm-1": "629i 196 269 528 627 685 767 921 1340 1593 2996 3085", "structure_Å": "C1 0.00 0.00 1.57; H2 0.85 0.07 2.26; H3 -0.43 -1.75 1.09; H4 -0.95 -0.18 2.09; Ni(s) 0.57 -1.37 -0.06; Si(s) 0.00 0.95 0.02; Si(s) -1.65 -2.03 -0.28"}}, "run_times": ["a search for a fragment's poses with the learned potential PET-MAD (94 atoms): 169 s on 16 vCPUs (AMD EPYC).", "a search for a step's saddles with the learned potential PET-MAD (94 atoms): 1,159 s on 16 vCPUs (AMD EPYC).", "rev-vdW-DF2 search for a saddle and its ends in our DFT code, with the learned potential PET-MAD choosing the steps, 2 runs (94 atoms): 543 to 1,015 s each on 16 vCPUs (AMD EPYC).", "rev-vdW-DF2 relaxation of a slab in our DFT code (90 atoms): 40 s on 16 vCPUs (AMD EPYC).", "rev-vdW-DF2 single point on a slab in our DFT code, with a search for lower electronic states, 3 runs (90 to 94 atoms): 27 to 328 s each on 16 vCPUs (AMD EPYC).", "r²SCAN+rVV10 single point on a slab in our DFT code, with a search for lower electronic states, 2 runs (90 to 94 atoms): 126 to 181 s each on 16 vCPUs (AMD EPYC).", "optB88-vdW single point on a slab in our DFT code, with a search for lower electronic states, 2 runs (90 to 94 atoms): 44 to 71 s each on 16 vCPUs (AMD EPYC).", "RPBE single point on a slab in our DFT code, with a search for lower electronic states, 2 runs (90 to 94 atoms): 29 to 65 s each on 16 vCPUs (AMD EPYC).", "searches for saddles and their ends with a learned potential, and not DFT (94 atoms): 8 s on one shared H100.", "rev-vdW-DF2 force constants of an adsorbate by finite differences in our DFT code (94 atoms): 497 s on 16 vCPUs (AMD EPYC)."]}